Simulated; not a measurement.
{"formula": "Ti5Al11", "space_group": "P4mm", "property": "relaxed structure and formation energy", "method": {"name": "r²SCAN", "program": "dft", "known_error": "On alloys and other crystals with few anions or none in our tests, it missed measured formation enthalpies by 0.05 eV per atom and volumes by 1.5% on average. Its competing phases and elements may have used one too. Put on one zero, their energies agreed within 0.13 meV per atom in nine of ten, but about one magnetic run in fifty ended in another state."}, "notes": ["A learned potential took the relaxation's first steps, and DFT finished it. No distortion of lower symmetry was looked for, except any that an order of spins or orbitals brings, so the crystal may be unstable against one.", "The hull is built from a list of measured and predicted phases of these elements, in the same method. Most of those were relaxed by a learned potential and then loosely by DFT, which in a few left the potential's cell as it was.", "In our tests the cohesive energies of 22 transition metals missed by 0.4 eV per atom on average, and a compound carries its elements' errors in proportion.", "The states at the Fermi level are averaged over about 0.1 eV.", "A label such as Ti1 counts that element's sites, in the structure's order.", "The formation energy is relative to ω-Ti (lower in r²SCAN than its usual form) and fcc Al.", "Our list of phases has no other structure of this formula, so none was compared.", "The relaxed crystal is itself among the listed phases, one from the Materials Project."], "structure": {"cell": {"a": 3.906, "c": 16.433}, "sites": [["Ti", "1a", 0, 0, 0], ["Ti", "1a", 0, 0, 0.2397], ["Ti", "1a", 0, 0, 0.4833], ["Ti", "1b", 0.5, 0.5, 0.4965], ["Ti", "1b", 0.5, 0.5, 0.7376], ["Al", "1a", 0, 0, 0.7412], ["Al", "1b", 0.5, 0.5, 0.2422], ["Al", "1b", 0.5, 0.5, 0.9923], ["Al", "2c", 0.5, 0, 0.1181], ["Al", "2c", 0.5, 0, 0.3662], ["Al", "2c", 0.5, 0, 0.6148], ["Al", "2c", 0.5, 0, 0.8677]], "relaxed_in": "r²SCAN", "before_relaxation": {"source": "a calculated one from the Materials Project", "space_group": "P4mm", "cell": {"a": 3.907, "c": 16.41}, "sites": [["Ti", "1a", 0, 0, 0], ["Ti", "1a", 0, 0, 0.2404], ["Ti", "1a", 0, 0, 0.483], ["Ti", "1b", 0.5, 0.5, 0.4976], ["Ti", "1b", 0.5, 0.5, 0.7372], ["Al", "1a", 0, 0, 0.7409], ["Al", "1b", 0.5, 0.5, 0.2425], ["Al", "1b", 0.5, 0.5, 0.9923], ["Al", "2c", 0.5, 0, 0.1183], ["Al", "2c", 0.5, 0, 0.3668], ["Al", "2c", 0.5, 0, 0.6149], ["Al", "2c", 0.5, 0, 0.8674]]}}, "values": {"formation_energy_eV_per_atom": -0.446, "energy_above_hull_meV_per_atom": 17, "cohesive_energy_eV_per_atom": 4.38, "band_gap_eV": 0.0, "states_at_fermi_level_per_eV_per_atom": 0.39, "unenhanced_sommerfeld_coefficient_mJ_per_K2_per_mol_of_atoms": 0.91, "density_g_per_cm3": 3.55, "volume_Å3_per_atom": 15.67, "magnetic_order": "none", "dimensions_of_bonding": 3, "is_polar": true, "nearest_neighbours_Å": {"Ti–Al": 2.74, "Al–Al": 2.76}, "neighbours": {"Ti1, Ti2 and Ti5": "12 Al at 2.75 to 2.92 Å [cuboctahedron]", "Ti3 and Ti4": "8 Al at 2.74 to 2.91 Å and 4 Ti at 2.77 Å [cuboctahedron]", "Al1, Al2, Al3 and Al4": "4 Ti at 2.75 to 2.79 Å and 8 Al at 2.76 to 2.85 Å [cuboctahedron]", "Al5 and Al6": "6 Ti at 2.74 to 2.91 Å and 6 Al at 2.76 to 2.85 Å [cuboctahedron]", "Al7": "8 Al (4 at 2.76, 2 at 2.83 and 2 at 2.85 Å) and 4 Ti (2 at 2.90 and 2 at 2.92 Å) [cuboctahedron]"}, "lowest_mixture_of_other_formulas": [{"formula": "TiAl2", "space_group": "I4_1/amd", "share_of_atoms": 0.75, "formation_energy_eV_per_atom": -0.471, "structure_is_from": "the Materials Project"}, {"formula": "TiAl3", "space_group": "I4/mmm", "share_of_atoms": 0.25, "formation_energy_eV_per_atom": -0.44}], "energy_above_that_mixture_meV_per_atom": 17}, "notes_on_the_results": {"notes": ["No lower state came from starting with parallel or opposed spins. The first, coarse run had moments, which died in the relaxation."]}, "run_times": {"relaxation_and_ground_state": ["r²SCAN single point, 6 runs (16 atoms): from 11 s (196 k-points, light settings) to 24 s (324 k-points) on 4 vCPUs (AMD EPYC), summing to 92 s.", "r²SCAN single point, 7 runs (spin-polarised, light settings): from 9 s (16 atoms, 243 k-points) to 48 s (32 atoms, 128 k-points) on 16 vCPUs (AMD EPYC), summing to 2.4 min.", "r²SCAN relaxation, 2 runs (16 atoms, 196 k-points, spin-polarised, 5 steps): 23 to 26 s each on 16 vCPUs.", "r²SCAN single point with band energies (16 atoms, 196 k-points, bands at 111 k-points): 16 s on 16 vCPUs (AMD EPYC).", "Together these used 62 vCPU-minutes."]}}